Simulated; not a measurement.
{"material": "amorphous Sb₄₈Te₃₅Se₁₇", "nominal_atomic_percent": {"Sb": 48.0, "Se": 17.0, "Te": 35.0}, "how_its_cells_were_made": "A learned potential (a NEP) cooled 6 melts of about 100 atoms (starting temperature 1200 K) at 0.7 to 2.1 K/ps, under 0.3 GPa, and another, PET-MAD, annealed them. VASP, in r²SCAN+rVV10 without spin, then relaxed each glass's atoms and volume at 0 K. The melts were cooled under a load, which was chosen to bring six trial glasses near their measured densities. So fast a quench leaves more disorder than a real glass has, and the composition may really crystallise or unmix.", "remarks": ["Some of these results are doubtful; see the notes after them."], "cells": 5, "density": {"method": "The volume that VASP's r²SCAN+rVV10 gave after the learned potential's quench.", "known_error": "It was about 4% under the measured density in 32 chalcogenide glasses and films.", "g_per_cm3": 5.74}, "thermal_conductivity": {"method": "Calculated by the harmonic theory of Allen and Feldman, in r²SCAN+rVV10 without spin, by our plane-wave PAW DFT code. That relaxed each cell's atoms again at its volume, to 0.003 eV/Å, and found its force constants by perturbation theory, at 300 eV and Γ. They were interpolated to 4×4×4 wavevectors, with the long-ranged forces of the Born charges. Those forces are left out in cells 1, 2, 3 and 4, where the filled and empty levels at that k-point, which may be a defect's, lie within 0.5 eV, and the levels there are smeared by 0.05 eV. A mode's diffusivity sums its couplings to the others by the heat flux, and we gave that sum's delta function a Gaussian's standard deviation of 0.28 to 0.29 meV, which is four spacings of the lower half of the modes. The modes have Bose–Einstein statistics, and the structure is frozen at every temperature. Anharmonicity, the long free paths of sound waves, any electrons' heat and a film's interfaces are left out.", "known_error": "It usually reads low, and it failed its check on changes. For about 35 chalcogenide glasses and films at room temperature, it gave a median of about 0.75 of the measured value, and 0.6 to 1.15 for eight in ten. Most bulk selenides read about 0.7, as did Ge₂Sb₂Te₅, the best-measured film, while one laboratory's films and two Te-rich glasses mostly read high. It followed the changes among bulk Ge–Ga–Se glasses, but among like tellurides it did worse than assuming none. Other temperatures are unchecked, and many such glasses soften or crystallise below 600 K.", "numerical_tests": "In tests on about ten chalcogenide cells, another k-point moved the value at 300 K by up to 4%, and the recommended 500 eV by about 1% at most. Leaving out the Born charges' forces lowered it by 2 to 6%. VASP's force constants, with our own sum, gave 7% more in one cell. Twice the atoms moved GeSe₂'s by −1 ± 3%.", "cautions": ["Some of these results are doubtful; see the notes after them."], "at_300_k_w_per_m_k": 0.165, "its_standard_error_over_the_cells": 0.004, "by_cell_at_300_k_w_per_m_k": {"1": 0.172, "2": 0.164, "3": 0.176, "4": 0.162, "5": 0.151}, "thermal_diffusivity_at_300_k_mm2_per_s": 0.137, "by_temperature_w_per_m_k": {"100 K": 0.154, "150 K": 0.16, "200 K": 0.163, "250 K": 0.164, "300 K": 0.165, "400 K": 0.166, "500 K": 0.166, "600 K": 0.166}, "notes_on_the_results": {"cautions": ["In cell 1, some interpolated modes away from Γ are imaginary, and are left out."]}}, "minimum_thermal_conductivity": {"method": "Cahill and Pohl's formula, for comparison, with the speeds of sound from Voigt's averages of VASP's r²SCAN+rVV10 elastic constants. For those a learned potential proposed how the ions follow a strain.", "known_error": "It reads high. For about 35 chalcogenides, the value at 300 K was a median 1.3 times the measured one, and 1.1 to 2.1 for eight in ten. Such cells' Young's moduli average about 14% under the measured ones, so the speeds are probably a little low.", "longitudinal_and_transverse_speeds_km_per_s": [2.22, 1.21], "at_300_k_w_per_m_k": 0.24, "at_high_temperature_w_per_m_k": 0.25}, "thermodynamics": {"method": "Our harmonic sums over the same r²SCAN+rVV10 modes of our DFT code, at constant volume.", "known_error": "They weren't checked against measurements. They leave out anharmonicity, expansion, the glass transition and the configurational entropy.", "heat_capacity_j_per_g_k": {"100 K": 0.177, "150 K": 0.196, "200 K": 0.203, "250 K": 0.207, "300 K": 0.209, "400 K": 0.211, "500 K": 0.212, "600 K": 0.213}, "vibrational_entropy_at_300_k_j_per_k_and_mole_of_atoms": 49.0, "zero_point_energy_mev_per_atom": 18.1}, "vibrations": {"method": "Our sums over the same harmonic r²SCAN+rVV10 modes and Allen–Feldman diffusivities of our DFT code, with the cells pooled. A participation ratio is 1 where all atoms share a mode's energy equally.", "known_error": "They weren't checked against measurements. In four cells of various glasses, VASP's wavenumbers agreed within about 5 cm⁻¹ (root mean square). So small a cell describes the lowest band poorly, and overstates a localised mode's participation ratio.", "columns": ["per cent of the modes", "their mean diffusivity in mm²/s", "per cent of the conductivity at 300 K", "their mean participation ratio at Γ", "per cent of the infrared intensity at Γ, by the Born charges of cell 5"], "by_wavenumber_per_cm": {"0 to 20": [3.3, 0.526, 12.9, 0.48, 0.8], "20 to 40": [12.2, 0.282, 25.7, 0.5, 5.7], "40 to 60": [16.2, 0.202, 24.2, 0.51, 8.2], "60 to 80": [14.7, 0.141, 15.4, 0.45, 10.3], "80 to 100": [10.3, 0.095, 7.2, 0.32, 14.3], "100 to 120": [6.6, 0.066, 3.2, 0.19, 13.2], "120 to 140": [8.2, 0.061, 3.6, 0.22, 13.6], "140 to 160": [12.5, 0.054, 4.8, 0.27, 15.6], "160 to 180": [9.5, 0.039, 2.6, 0.21, 8.7], "180 to 200": [3.5, 0.01, 0.2, 0.06, 5.5], "200 to 220": [2.6, 0.005, 0.1, 0.04, 3.2], "220 to 240": [0.3, 0.001, 0.0, 0.02, 0.9]}}, "notes_on_the_results": {"remarks": ["3 of the 6 melts showed Bragg peaks at first, and ended amorphous only when cooled again, faster.", "1 of the 6 melts ended with crystallites or stacked layers, and is left out."]}, "run_times": ["r²SCAN+rVV10 relaxation, perturbation theory and Allen–Feldman sums in our DFT code, 4 runs (100 atoms): 2,860 to 3,296 s each on 16 vCPUs (AMD EPYC).", "r²SCAN+rVV10 relaxation, perturbation theory with a field and Allen–Feldman sums in our DFT code (100 atoms): 6,038 s on 16 vCPUs (Intel Xeon)."]}